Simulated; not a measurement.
{"formula": "Rb2LiAsO4", "space_group": "Cmc2_1", "property": "Seebeck coefficient against doping and temperature", "of": {"carriers": "electrons"}, "method": {"name": "Boltzmann equation at a constant relaxation time, on HSE06's bands with spin–orbit coupling, as our own script fitted them to its levels and r²SCAN's", "program": "The DFT code and BoltzTraP2 26.3.1", "known_error": "In our only tests with gaps over 1 eV in r²SCAN, on three oxides and TiCoSb, whose gaps reach 2.2 eV, it fell short of all 14 measured coefficients, typically by a third."}, "notes": ["BoltzTraP2 interpolated the bands from 113 k-points that symmetry leaves distinct, and misses further points near the edges by about 1 meV.", "Each mass is that of one parabolic band with as many electrons and the same conductivity or Seebeck coefficient.", "The values without an axis are for grains of all orientations side by side.", "While one sign of carrier conducts, the coefficient depends on how the relaxation time changes with energy, and not on its length. The second set of values has scattering in proportion to the density of states, which in doped crystals missed measurements by more, nearly always falling short, and sometimes had the wrong sign.", "The highest power factor is sought among the dopings of 10¹⁷ to 10²¹ per cm³ that give the coefficient the carriers' own sign, and leave the Fermi level within 0.5 eV of the gap.", "Doping only moves the Fermi level in the static crystal's bands, which is crude at 10²¹ per cm³. Phonon drag and polarons are left out, and whether the crystal can be so doped or so heated isn't calculated.", "The remaining notes are on the crystal's structure and ground state.", "The gap in r²SCAN is typically 20 to 30% too narrow, by our tests."], "caution": "Some of these results are doubtful; see the notes after them.", "structure": {"cell": {"a": 5.803, "b": 11.713, "c": 7.876}, "sites": [["Rb", "4a", 0, 0.0583, 0], ["Rb", "4a", 0, 0.3962, 0.1483], ["Li", "4a", 0, 0.2039, 0.4192], ["As", "4a", 0, 0.3103, 0.7055], ["O", "4a", 0, 0.1666, 0.6732], ["O", "4a", 0, 0.3665, 0.5062], ["O", "8b", 0.2373, 0.355, 0.8107]], "relaxed_in": "r²SCAN", "starting_structure": "a measured one from the Crystallography Open Database"}, "values": {"net_doping_per_cm3": [1e+18, 1e+19, 1e+20, 1e+21], "seebeck_coefficient_microvolt_per_K": {"300 K": [-391, -202, -62, null], "600 K": [-481, -286, -115, null], "900 K": [-534, -338, -156, null]}, "seebeck_coefficient_with_scattering_by_density_of_states_microvolt_per_K": {"300 K": [-342, -160, -39, null], "600 K": [-433, -240, -79, null], "900 K": [-485, -289, -113, null]}, "seebeck_coefficient_by_axis_microvolt_per_K": {"a": {"300 K": [-391, -202, -62, null], "600 K": [-481, -286, -114, null], "900 K": [-534, -337, -155, null]}, "b": {"300 K": [-392, -202, -62, null], "600 K": [-482, -286, -115, null], "900 K": [-535, -338, -156, null]}, "c": {"300 K": [-391, -201, -62, null], "600 K": [-481, -285, -114, null], "900 K": [-534, -337, -156, null]}}, "conductivity_over_relaxation_time_1e18_per_ohm_m_s": {"300 K": [0.062, 0.61, 5.9, null], "600 K": [0.06, 0.6, 5.8, null], "900 K": [0.059, 0.59, 5.7, null]}, "conductivity_over_relaxation_time_by_axis_1e18_per_ohm_m_s": {"a": {"300 K": [0.06, 0.59, 5.7, null], "600 K": [0.058, 0.58, 5.6, null], "900 K": [0.057, 0.57, 5.5, null]}, "b": {"300 K": [0.067, 0.67, 6.5, null], "600 K": [0.066, 0.66, 6.4, null], "900 K": [0.065, 0.64, 6.3, null]}, "c": {"300 K": [0.058, 0.58, 5.5, null], "600 K": [0.057, 0.56, 5.4, null], "900 K": [0.055, 0.55, 5.3, null]}}, "fermi_level_above_the_conduction_band_bottom_eV": {"300 K": [-0.05, 0.02, 0.17, null], "600 K": [-0.16, -0.03, 0.15, null], "900 K": [-0.29, -0.1, 0.13, null]}, "conductivity_mass_in_electron_masses": {"300 K": [0.46, 0.46, 0.48, null], "600 K": [0.47, 0.47, 0.48, null], "900 K": [0.48, 0.48, 0.49, null]}, "seebeck_mass_in_electron_masses": {"300 K": [0.45, 0.45, 0.45, null], "600 K": [0.45, 0.45, 0.46, null], "900 K": [0.46, 0.46, 0.46, null]}, "highest_power_factor_over_relaxation_time_1e10_W_per_m_K2_s": {"300 K": 2.8, "600 K": 7.7, "900 K": 14}, "doping_at_that_power_factor_per_cm3": {"300 K": 3e+19, "600 K": 7e+19, "900 K": 1e+20}, "seebeck_coefficient_at_that_power_factor_microvolt_per_K": {"300 K": -131, "600 K": -136, "900 K": -135}, "gap_of_these_bands_eV": 5.67}, "ground_state": {"method": "r²SCAN", "program": "dft", "energy_above_hull_meV_per_atom": 0, "magnetic_order": "none"}, "notes_on_the_results": {"notes": ["The bands are r²SCAN's, corrected by a fit to HSE06's own levels at 38 k-points. Near the edges the fit misses a point that is left out of it by about 1 meV, on average.", "The bands have a gap of 5.67 eV, against a gap of 4.58 eV in r²SCAN with spin–orbit coupling.", "Within 0.3 eV of their bottom, the conduction bands have minima at Γ (one valley).", "A null Seebeck coefficient at one doping is where the Fermi level would lie over 0.5 eV beyond the gap, which wasn't calculated."]}, "run_times": {"this_property": ["r²SCAN+SOC single point with band energies, 4 runs (16 atoms, 45 k-points): from 16 s (bands at 8 k-points) to 50 s (bands at 83 k-points) on 16 vCPUs (AMD EPYC), summing to 1.9 min.", "Gaussian-process model of a hybrid's correction to the bands, 3 runs: 2 s each on 4 vCPUs (AMD EPYC), summing to 6 s.", "HSE06+SOC single point with band energies, 3 runs (16 atoms, 3×3×3 k-mesh, light settings): from 3.0 min to 3.9 min (both of those: bands at 9 k-points) on 16 vCPUs (AMD EPYC), summing to 11 min.", "BoltzTraP2, band interpolation and Boltzmann transport (16 atoms, 26 bands, 113 irreducible k-points): 7 s on 4 vCPUs (AMD EPYC).", "BoltzTraP2, band interpolation and search for valleys (16 atoms, 26 bands, 113 irreducible k-points): 3 s on 4 vCPUs (AMD EPYC).", "Together these used 3.3 vCPU-hours."]}}